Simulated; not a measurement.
{"formula": "Tl2TeI6", "space_group": "P2_1/c", "property": "relaxed structure and ground state", "method": {"name": "optB88-vdW", "program": "VASP 6.6.1", "in_general": "The crystal is relaxed with density functional theory in VASP, a plane-wave PAW code, using optB88-vdW, a nonlocal van der Waals functional, with spin. DFT starts from a learned potential's guess (PET-MAD or PET-OMat) where that lies near the starting structure, and from the starting structure too where the guess goes far. A few collinear magnetic orders are tried wherever a moment survives, and the relaxation keeps the starting symmetry unless such an order lowers it. All this is at 0 K, for perfectly ordered crystals, without zero-point energy, spin–orbit coupling or a Hubbard U. VASP gives the energies, forces and stresses, and our own optimiser moves the atoms and the cell, with the stress corrected for the finite cutoff.", "caveats": ["Spin–orbit coupling, which is left out, may narrow this gap. In our tests on 202 insulators with thallium, pooled over methods from PBE and r²SCAN to hybrids and G₀W₀, it took 0.15 eV off the gap in the median, and up to 1.0."]}, "values": {"volume_Å3_per_atom": 40.99, "density_g_per_cm3": 5.84, "formation_energy_eV_per_atom": -0.391, "band_gap_eV": 1.4, "least_direct_gap_eV": 1.51, "magnetic_order": "none"}, "structure": {"cell": {"a": 7.783, "b": 8.32, "c": 13.71, "beta": 123.78}, "sites": [["Tl", "4e", 0.2886, 0.0918, 0.7545], ["Te", "2a", 0, 0, 0], ["I", "4e", 0.1633, 0.0034, 0.2556], ["I", "4e", 0.2298, 0.6924, 0.0383], ["I", "4e", 0.3602, 0.1969, 0.0446]], "relaxed_in": "optB88-vdW", "starting_structure": "a measured one from the Crystallography Open Database", "before_relaxation": {"space_group": "P2_1/c", "cell": {"a": 7.765, "b": 8.174, "c": 13.756, "beta": 124.2}, "sites": [["Tl", "4e", 0.2902, 0.0815, 0.7551], ["Te", "2a", 0, 0, 0], ["I", "4e", 0.1817, 0.0024, 0.2526], ["I", "4e", 0.2366, 0.7084, 0.025], ["I", "4e", 0.3555, 0.1926, 0.0439]]}}, "measured": ["Measured at an unlisted temperature: a = 7.765 Å, b = 8.174 Å, c = 13.756 Å and β = 124.20° (Journal of Alloys and Compounds 367, 115, 2004; COD 1533514). The relaxed volume is 2.2% larger. In the measured cell, the relaxed fractional coordinates put every atom within 0.26 Å of its measured place."], "notes_on_the_results": {"notes": ["Relaxed Tl₂TeI₆: space group P2_1/c, 18 atoms in the primitive cell, 40.99 Å³ per atom, 5.84 g/cm³", "Neighbours: Tl has 8 I at 3.51 to 3.88 Å [1 more I at 4.42 Å]. Te has 6 I (2 at 2.99 and 4 at 3.00 Å) [TeI₆ octahedron]. I1 has 1 Te at 2.99 Å and 2 Tl at 3.51 and 3.53 Å. I2 has 1 Te at 3.00 Å and 3 Tl (1 at 3.62, 1 at 3.67 and 1 at 3.88 Å). I3 has 1 Te at 3.00 Å and 3 Tl (1 at 3.53, 1 at 3.67 and 1 at 3.80 Å).", "DFT ends in this structure both from the starting structure and from a learned potential's guess.", "Formation energy: −0.391 eV per atom, from hcp Tl (space group P6_3/mmc), trigonal Te (space group P3_121) and solid I₂ (space group Cmce).", "Magnetism: no moments survive from a start with parallel spins.", "Band gap (optB88-vdW): 1.40 eV, indirect, from a point near k = (0.05, 0.21, −0.24) to the zone-boundary point k = (0.5, 0, 0). The least direct gap is 1.51 eV, at a point near k = (0.41, 0, −0.82). Spin–orbit coupling, which is left out, may narrow this gap. In our tests on 202 insulators with thallium, pooled over methods from PBE and r²SCAN to hybrids and G₀W₀, it took 0.15 eV off the gap in the median, and up to 1.0. Here k is in the reciprocal axes of the conventional cell."]}, "run_times": {"this_calculation": ["VASP, optB88-vdW single point, 2 runs (18 atoms, 8 k-points, spin-polarised, light settings): 67 s to 2.4 min each on 32 vCPUs (AMD EPYC).", "The learned potential PET-OMat, finite-difference Hessian to precondition DFT's relaxation, 4 runs (18 atoms): 8 to 9 s each on 4 vCPUs (AMD EPYC), summing to 33 s.", "VASP, optB88-vdW relaxation, 4 runs (18 atoms): from 3.7 min (8 k-points, 5 steps) to 6.6 min (36 k-points, 3 steps) on 32 vCPUs (AMD EPYC), summing to 23 min.", "VASP, optB88-vdW single point with band energies (18 atoms, 18 k-points, bands at 147 k-points): 9.2 min on 32 vCPUs (AMD EPYC).", "Together these used 19 vCPU-hours."]}}